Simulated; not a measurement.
{"formula": "Cu2MnTi3S8", "space_group": "R-3m", "property": "relaxed structure and formation energy", "method": {"name": "r²SCAN", "program": "dft", "known_error": "On magnetic metals in our tests, it missed measured formation enthalpies by 0.08 eV per atom and volumes by 2% on average. Its competing phases and elements may have used any of our builds. Put on one zero, their energies agreed within 0.13 meV per atom in nine of ten, but about one magnetic run in fifty ended in another state."}, "notes": ["A learned potential took the relaxation's first steps, and DFT finished it. No distortion of lower symmetry was looked for, except any that an order of spins or orbitals brings, so the crystal may be unstable against one.", "The hull is built from a list of measured and predicted phases of these elements, in the same method. Most of those were relaxed by a learned potential and then loosely by DFT, which in a few left the potential's cell as it was.", "In our tests the cohesive energies of 22 transition metals missed by 0.4 eV per atom on average, and a compound carries its elements' errors in proportion.", "The states at the Fermi level are averaged over about 0.1 eV.", "A label such as S1 counts that element's sites, in the structure's order.", "Our list of phases has no other structure of this formula, so none was compared.", "The relaxed crystal is itself among the listed phases, one from the Materials Project.", "Without a U, r²SCAN can turn an insulating sulfide or selenide with moments into a metal, as r²SCAN did GaV₄S₈ in our tests, though most such metals had no gap in HSE06 either.", "r²SCAN can give a metal moments that are too large, or that the real one lacks, and can choose the wrong order."], "structure": {"cell": {"a": 7.029, "c": 17.559}, "sites": [["Cu", "6c", 0, 0, 0.3758], ["Mn", "3a", 0, 0, 0], ["Ti", "9d", 0.5, 0, 0.5], ["S", "6c", 0, 0, 0.2462], ["S", "18h", 0.1599, 0.8401, 0.087]], "relaxed_in": "r²SCAN", "before_relaxation": {"source": "a calculated one from the Materials Project", "space_group": "R-3m", "cell": {"a": 7.016, "c": 17.617}, "sites": [["Cu", "6c", 0, 0, 0.375], ["Mn", "3a", 0, 0, 0], ["Ti", "9d", 0.5, 0, 0.5], ["S", "6c", 0, 0, 0.2458], ["S", "18h", 0.1586, 0.8414, 0.0852]]}}, "values": {"formation_energy_eV_per_atom": -1.228, "energy_above_hull_meV_per_atom": 0, "cohesive_energy_eV_per_atom": 4.71, "band_gap_eV": 0.0, "states_at_fermi_level_per_eV_per_atom": 0.29, "unenhanced_sommerfeld_coefficient_mJ_per_K2_per_mol_of_atoms": 0.69, "density_g_per_cm3": 3.86, "volume_Å3_per_atom": 17.89, "magnetic_order": "ferromagnetic", "kind_of_order_is_decided_in_this_method": true, "net_moment_μB_per_formula_unit": 4.87, "dimensions_of_bonding": 3, "is_polar": false, "nearest_neighbours_Å": {"Cu–S": 2.25, "Ti–S": 2.43, "Mn–S": 2.47}, "neighbours": {"Cu": "4 S (3 at 2.25 and 1 at 2.28 Å) [CuS₄ tetrahedron]", "Mn": "6 S at 2.47 Å [MnS₆ octahedron, angles 86 to 94°]", "Ti": "6 S (4 at 2.43 and 2 at 2.46 Å) [TiS₆ octahedron]", "S1": "1 Cu at 2.28 Å and 3 Ti at 2.46 Å", "S2": "1 Cu at 2.25 Å, 2 Ti at 2.43 Å and 1 Mn at 2.47 Å"}, "shortest_distances_of_other_pairs_Å": {"Ti–Ti": 3.51, "Mn–Ti": 3.56}, "lowest_mixture_of_other_formulas": [{"formula": "CuTi2S4", "space_group": "Fd-3m", "share_of_atoms": 0.75, "formation_energy_eV_per_atom": -1.359, "structure_is_from": "the Materials Project"}, {"formula": "CuMn2S4", "space_group": "Fd-3m", "share_of_atoms": 0.25, "formation_energy_eV_per_atom": -0.788, "structure_is_by_analogy": true}], "energy_above_that_mixture_meV_per_atom": -11}, "notes_on_the_results": {"notes": ["Through its 4 S, Cu shares corners with 3 Mn and 9 Ti. Through its 6 S, Mn shares edges with 6 Ti, and corners with 6 Cu. Through its 6 S, Ti shares edges with 2 Mn and 4 Ti, and corners with 6 Cu.", "The formation energy is relative to fcc Cu, antiferromagnetic δ-Mn (lower in r²SCAN than its usual form), ω-Ti (lower in r²SCAN than its usual form) and orthorhombic S₈."]}, "run_times": {"relaxation_and_ground_state": ["The learned potential PET-OMat, first guess at the structure, which DFT may not use (14 atoms): 9 s on 4 vCPUs (AMD EPYC).", "r²SCAN single point, 4 runs (14 atoms, spin-polarised): from 13 s (50 k-points) to 18 s (4×4×4 k-mesh, light settings) on 4 vCPUs (AMD EPYC), summing to 60 s.", "r²SCAN single point, 10 runs (spin-polarised): from 9 s (14 atoms, 6×6×6 k-mesh, light settings) to 1.8 min (56 atoms, 128 k-points) on 16 vCPUs (AMD EPYC), summing to 5.3 min.", "r²SCAN relaxation, 3 runs (spin-polarised): from 18 s (14 atoms, 196 k-points, 6 steps) to 1.8 min (56 atoms, 48 k-points, 4 steps) on 16 vCPUs (AMD EPYC), summing to 2.9 min.", "r²SCAN single point with band energies (14 atoms, 8×8×8 k-mesh, bands at 111 k-points, spin-polarised): 23 s on 16 vCPUs (AMD EPYC).", "Together these used 2.4 vCPU-hours."]}}